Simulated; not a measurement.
{"material": "P-3m1 Ta₂C(01-11) on Pm-3m NiAl(110)", "family": "joints between two conductors", "design": {"substrate": "NiAl", "film": "Ta2C", "fit": 1}, "method": "One abrupt interface between two stoichiometric slabs in vacuum, at 0 K, with the film strained to the substrate. Indices are on the axes of each space group's standard setting. Each crystal was relaxed beforehand in r²SCAN+rVV10 in VASP. The learned potential PET-MAD ranked its faces and endings, and with D3 chose the arrangement, and but for magnetic metals and some other magnets set the film's thinning and inner displacements and each slab's far face, which DFT holds as they are. r²SCAN+rVV10 in our DFT code (PAW, 480 eV, dipole correction) relaxed up to 6 Å on each side of the interface, and the same atoms of each slab alone, for up to three pairs of endings. The values are those of the pair with the highest work of separation less the cost of its two cuts, which is the potential's less what the bare slabs gain in DFT.", "check_against_measurements": {"summary": "The works were compared with published values for 30 pairs. The 6 pairs of solid elements, whose values rest on estimated surface energies, were 0.27 J/m² off (root mean square), but the 24 of a metal on a carbide, nitride or boride, mostly measured as liquid drops and then raised by 28% (the median by which the solid metals' calculated surface energies exceed their liquids' measured surface tensions), were 1.3 J/m² too high on average, and their differences hardly beat predicting none (1.15 against 1.26 J/m²). The work functions of 41 faces, nearly all of elements, were 0.31 eV off, and 0.11 eV too low on average. Works between other compounds, and the distance, are unchecked. About a fifth of the library was added after this comparison: most of its magnets, ordered alloys and semimetals, every crystal of over 24 atoms, and those with Pr, Nd or a noble gas.", "properties": {"work of separation": {"bar": "missed, with an error in a change of 1.18 J/m², against a bar of 0.45 and 1.44 for predicting no change", "least_change_taken_as_resolved": "1.45 J/m²"}, "contact potential": {"bar": "missed, with an error in a change of 0.41 eV, against a bar of 0.30 and 0.82 for predicting no change", "least_change_taken_as_resolved": "0.45 eV"}}}, "warnings": ["Nothing tests how far the two crystals would react in time, or whether this interface could be grown. Other faces, endings or oxygen contents can give very different values."], "substrate": {"formula": "NiAl", "space_group": "Pm-3m", "lattice_lengths_A": [2.857, 2.857, 2.857], "face": "(110)", "cells_in_the_ending": 1, "outer_planes_before_relaxing": "NiAl, NiAl at 2.0 Å", "on_the_relaxed_bare_face": "each element's outermost atom lies at a depth of 0.0 Å for Al and 0.2 Å for Ni", "bare_work_function_eV": 4.92}, "film": {"formula": "Ta2C", "space_group": "P-3m1", "lattice_lengths_A": [3.103, 3.103, 4.935], "face": "(01-11)", "cells_in_the_ending": 1, "outer_planes_before_relaxing": "TaC, Ta at 0.4 Å, TaC at 2.5 Å, Ta at 2.7 Å", "on_the_relaxed_bare_face": "each element's outermost atom lies at a depth of 0.0 Å for C and 0.1 Å for Ta", "note": "The lattice lengths are the unstrained crystal's, and the bare levels the strained film's.", "bare_work_function_eV": 4.51}, "fit": "4 cells of Ta₂C(01-11) on 6 of NiAl(110), with [1-213] along [001], in 69.3 Å² and 132 atoms; the film is strained by +2.0% and −2.6% in the plane and +0.4% along its normal", "values": {"work_of_separation_J_per_m2": 3.29, "shortest_distance_across_A": 2.0, "contact_potential_eV": -0.41}, "standard_errors": {}, "definitions": {"work_of_separation_J_per_m2": "The energy to part the interface into two relaxed slabs, with the film still strained.", "shortest_distance_across_A": "The shortest distance between an atom of the substrate and one of the film.", "contact_potential_eV": "The film's work function less the substrate's, on the bare faces that join."}, "search": ["the learned potential PET-MAD, with D3's dispersion, relaxed 32 placings, and has a work of separation of 3.52 J/m² for this one", "NiAl ends, before relaxing and in one cell of its face, in NiAl, NiAl at 2.0 Å", "Ta₂C ends, before relaxing and in one cell of its face, in TaC, Ta at 0.4 Å, TaC at 2.5 Å, Ta at 2.7 Å"], "other_endings": [], "bonding": "shortest distance across 2.00 Å (C–Ni, the film's atom first); contacts within 1.17 times their covalent radii and 0.7 Å of both atoms' shortest: C–Ni 1.4 per nm² at 2.00 Å, C–Al 1.4 per nm² at 2.25 Å, Ta–Ni 15.9 per nm² at 2.47–3.33 Å, Ta–Al 18.8 per nm² at 2.59–3.24 Å", "structure": {"cell_A": [[-5.714, 0.0, 0.0], [-2.857, -12.122, 0.0], [0.0, 0.0, 35.84]], "symbols": "Ni Al Ni Al Ni Al Ni Al Ni Al Ni Al Ni Al Ni Al Ni Al Ni Al Ni Al Ni Al Ni Al Ni Al Ni Al Ni Al Ni Al Ni Al Ni Al Ni Al Ni Al Ni Al Ni Al Ni Al Ni Al Ni Al Ni Al Ni Al Ni Al Ni Al Ni Al Ni Al Ni Al Ni Al Ni Al Ni Al Ta C Ta Ta C Ta Ta C Ta Ta C Ta Ta C Ta Ta C Ta Ta C Ta Ta C Ta Ta C Ta Ta C Ta Ta C Ta Ta C Ta Ta C Ta Ta C Ta Ta C Ta Ta C Ta Ta C Ta Ta C Ta Ta C Ta Ta C Ta", "substrate_atoms": 72, "positions_from_the_learned_potential_A": [[-5.71, -6.06, 7.05], [-4.29, -8.08, 6.91], [-5.72, -8.08, 9.03], [-4.29, -6.06, 8.97], [-5.71, -6.06, 11.0], [-4.29, -8.08, 11.01], [-5.71, -8.08, 12.96], [-4.29, -6.05, 13.02], [-5.73, -6.04, 15.07], [-4.36, -8.07, 14.94], [-5.74, -8.04, 17.05], [-4.27, -6.16, 17.04], [-5.71, -2.02, 7.05], [-4.29, -4.04, 6.91], [-5.72, -4.04, 9.03], [-4.29, -2.02, 8.97], [-5.71, -2.02, 11.0], [-4.29, -4.04, 11.01], [-5.72, -4.04, 13.07], [-4.29, -2.02, 13.02], [-5.79, -1.98, 14.96], [-4.28, -4.06, 15.07], [-5.51, -4.07, 17.43], [-4.31, -2.04, 16.72], [-2.86, -6.06, 7.05], [-7.14, -8.08, 6.91], [-2.86, -8.08, 9.03], [-1.43, -6.06, 8.97], [-2.86, -6.06, 11.0], [-7.14, -8.08, 11.01], [-2.86, -8.07, 12.99], [-7.13, -6.05, 13.01], [-2.84, -6.06, 15.01], [-7.09, -8.08, 14.94], [-2.87, -8.11, 16.68], [-1.5, -6.08, 17.09], [-2.86, -2.02, 7.05], [-1.43, -4.04, 6.91], [-2.86, -4.04, 9.03], [-1.43, -2.02, 8.97], [-2.86, -2.02, 11.0], [-1.43, -4.04, 11.01], [-2.86, -4.06, 13.03], [-1.43, -2.02, 12.97], [-2.79, -2.05, 14.95], [-1.39, -4.04, 15.11], [-2.82, -3.95, 17.09], [-1.5, -1.96, 17.09], [-5.71, -10.1, 7.05], [-4.29, -12.12, 6.91], [-2.86, -0.0, 9.03], [-4.29, -10.1, 8.97], [-5.71, -10.1, 11.0], [-1.43, -0.0, 11.01], [-2.85, -0.01, 13.03], [-4.29, -10.1, 13.01], [-5.68, -10.12, 15.06], [-4.3, -12.1, 15.1], [-5.83, -12.11, 17.17], [-4.18, -10.13, 17.22], [-2.86, -10.1, 7.05], [-7.14, -12.12, 6.91], [-0.0, -0.0, 9.03], [-7.14, -10.1, 8.97], [-2.86, -10.1, 11.0], [-4.29, -0.0, 11.01], [-2.86, -12.1, 13.03], [-7.14, -10.11, 13.02], [-2.88, -10.09, 15.01], [-7.14, -12.09, 15.03], [-5.66, -0.08, 17.08], [-7.08, -10.01, 17.02], [-5.37, -7.22, 28.89], [-3.61, -8.4, 28.93], [-2.54, -6.54, 28.62], [-3.75, -8.45, 26.62], [-2.65, -6.57, 26.5], [-6.53, -7.72, 26.31], [-2.89, -6.64, 24.32], [-6.77, -7.75, 24.12], [-5.65, -5.83, 23.92], [-7.01, -7.79, 21.91], [-5.88, -5.9, 21.73], [-4.06, -7.03, 21.6], [-6.02, -5.95, 19.56], [-4.95, -4.04, 19.43], [-2.46, -8.21, 19.12], [-4.65, -10.25, 28.89], [-2.9, -11.43, 28.93], [-7.54, -9.57, 28.62], [-3.04, -11.48, 26.62], [-7.65, -9.6, 26.5], [-5.82, -10.75, 26.31], [-7.89, -9.67, 24.32], [-6.06, -10.78, 24.12], [-4.94, -8.86, 23.92], [-6.28, -10.82, 21.93], [-5.18, -8.92, 21.72], [-3.36, -10.06, 21.58], [-5.34, -8.95, 19.55], [-4.22, -7.06, 19.4], [-7.47, -11.3, 19.35], [-1.08, -1.16, 28.89], [-5.04, -2.34, 28.93], [-3.96, -0.48, 28.62], [-5.18, -2.39, 26.62], [-4.07, -0.51, 26.5], [-2.25, -1.65, 26.31], [-4.31, -0.57, 24.32], [-2.48, -1.69, 24.12], [-4.22, -11.89, 23.92], [-2.72, -1.72, 21.92], [-4.45, -11.95, 21.72], [-5.5, -0.97, 21.6], [-4.6, -12.02, 19.5], [-3.54, -10.1, 19.38], [-3.85, -2.17, 19.24], [-6.08, -4.19, 28.89], [-4.32, -5.37, 28.93], [-3.25, -3.51, 28.62], [-4.47, -5.42, 26.62], [-3.36, -3.54, 26.5], [-1.53, -4.68, 26.31], [-3.6, -3.6, 24.32], [-1.77, -4.72, 24.12], [-6.37, -2.8, 23.92], [-2.0, -4.76, 21.94], [-0.88, -2.86, 21.75], [-4.78, -4.0, 21.62], [-1.04, -2.93, 19.62], [-5.66, -1.05, 19.35], [-3.15, -5.19, 19.33]], "relaxed_positions_A": [[-5.71, -6.06, 7.05], [-4.29, -8.08, 6.91], [-5.72, -8.08, 9.03], [-4.29, -6.06, 8.97], [-5.71, -6.06, 11.0], [-4.29, -8.08, 11.01], [-5.72, -8.08, 12.96], [-4.29, -6.04, 13.03], [-5.73, -6.04, 15.11], [-4.35, -8.06, 14.96], [-5.73, -8.03, 17.05], [-4.26, -6.16, 17.09], [-5.71, -2.02, 7.05], [-4.29, -4.04, 6.91], [-5.72, -4.04, 9.03], [-4.29, -2.02, 8.97], [-5.71, -2.02, 11.0], [-4.29, -4.04, 11.01], [-5.72, -4.03, 13.09], [-4.29, -2.02, 13.02], [-5.79, -1.94, 14.97], [-4.28, -4.06, 15.11], [-5.5, -4.08, 17.57], [-4.33, -2.04, 16.76], [-2.86, -6.06, 7.05], [-7.14, -8.08, 6.91], [-2.86, -8.08, 9.03], [-1.43, -6.06, 8.97], [-2.86, -6.06, 11.0], [-7.14, -8.08, 11.01], [-2.85, -8.08, 13.0], [-7.13, -6.04, 13.03], [-2.83, -6.04, 15.05], [-7.09, -8.07, 14.97], [-2.88, -8.12, 16.72], [-1.5, -6.08, 17.17], [-2.86, -2.02, 7.05], [-1.43, -4.04, 6.91], [-2.86, -4.04, 9.03], [-1.43, -2.02, 8.97], [-2.86, -2.02, 11.0], [-1.43, -4.04, 11.01], [-2.85, -4.05, 13.07], [-1.43, -2.02, 12.98], [-2.8, -2.03, 14.99], [-1.38, -4.02, 15.16], [-2.8, -3.93, 17.15], [-1.49, -1.94, 17.15], [-5.71, -10.1, 7.05], [-4.29, -12.12, 6.91], [-2.86, -0.0, 9.03], [-4.29, -10.1, 8.97], [-5.71, -10.1, 11.0], [-1.43, 0.0, 11.01], [-2.85, -0.0, 13.05], [-4.29, -10.1, 13.02], [-5.68, -10.11, 15.09], [-4.31, -12.09, 15.12], [-5.85, -12.12, 17.24], [-4.18, -10.14, 17.28], [-2.86, -10.1, 7.05], [-7.14, -12.12, 6.91], [-0.0, -0.0, 9.03], [-7.14, -10.1, 8.97], [-2.86, -10.1, 11.0], [-4.29, 0.0, 11.01], [-2.86, -12.08, 13.04], [-7.13, -10.1, 13.03], [-2.88, -10.09, 15.03], [-7.13, -12.08, 15.05], [-5.65, -0.06, 17.05], [-7.07, -9.99, 17.08], [-5.36, -7.23, 28.97], [-3.61, -8.41, 29.01], [-2.53, -6.55, 28.7], [-3.75, -8.46, 26.7], [-2.64, -6.58, 26.58], [-6.53, -7.72, 26.39], [-2.88, -6.64, 24.4], [-6.77, -7.76, 24.2], [-5.65, -5.84, 24.0], [-7.01, -7.82, 22.01], [-5.87, -5.92, 21.83], [-4.05, -7.05, 21.68], [-6.02, -5.99, 19.67], [-4.98, -4.06, 19.5], [-2.46, -8.22, 19.15], [-4.65, -10.26, 28.97], [-2.89, -11.44, 29.01], [-7.53, -9.58, 28.7], [-3.04, -11.49, 26.7], [-7.64, -9.61, 26.58], [-5.82, -10.76, 26.39], [-7.88, -9.68, 24.4], [-6.05, -10.79, 24.2], [-4.94, -8.87, 24.0], [-6.28, -10.85, 22.02], [-5.17, -8.95, 21.81], [-3.35, -10.06, 21.64], [-5.36, -8.98, 19.64], [-4.22, -7.08, 19.49], [-7.48, -11.32, 19.38], [-1.08, -1.17, 28.97], [-5.04, -2.35, 29.01], [-3.96, -0.49, 28.7], [-5.18, -2.4, 26.7], [-4.07, -0.52, 26.58], [-2.24, -1.66, 26.39], [-4.31, -0.58, 24.4], [-2.48, -1.7, 24.2], [-4.22, -11.9, 24.0], [-2.73, -1.74, 22.01], [-4.46, -11.97, 21.81], [-5.5, -0.98, 21.68], [-4.61, -12.04, 19.58], [-3.56, -10.11, 19.44], [-3.87, -2.18, 19.3], [-6.08, -4.2, 28.97], [-4.32, -5.38, 29.01], [-3.25, -3.52, 28.7], [-4.47, -5.43, 26.7], [-3.36, -3.55, 26.58], [-1.53, -4.69, 26.39], [-3.6, -3.61, 24.4], [-1.77, -4.73, 24.2], [-6.36, -2.81, 24.0], [-2.0, -4.79, 22.03], [-0.89, -2.88, 21.84], [-4.78, -4.01, 21.69], [-1.07, -2.95, 19.71], [-5.69, -1.07, 19.45], [-3.15, -5.19, 19.39]], "largest_force_eV_per_A": 0.043}, "run_times": ["structure search with the learned potential PET-MAD and D3 (132 atoms): 102 s on 16 vCPUs (Intel Xeon).", "r²SCAN+rVV10 relaxation of a slab in our DFT code, 3 runs (60 to 132 atoms): 60 to 542 s each on 16 vCPUs (Intel Xeon).", "r²SCAN+rVV10 single point of a slab in our DFT code, 3 runs (60 to 132 atoms): 44 to 344 s each on 16 vCPUs (Intel Xeon)."]}